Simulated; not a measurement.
{"material": "amorphous La₉₂Hf₈ oxynitride with 8% N", "nominal_atomic_percent": {"Hf": 3.22, "La": 37.09, "N": 4.78, "O": 54.91}, "how_its_cells_were_made": "The learned potential PET-MAD-S 1.6 cooled 6 melts of about 99 atoms (starting temperature 3800 to 4300 K) at 89 to 760 K/ps, with its pressure corrected to DFT's, to 45% of their starting temperature, and then to 300 K in a few ps. VASP, in r²SCAN+rVV10 without spin, then relaxed each glass's atoms and volume at 0 K. Springs kept the hot anions from pairing. So fast a quench leaves more disorder than a real glass has, and the composition may really crystallise or unmix.", "cells": 6, "density": {"method": "The volume that VASP's r²SCAN+rVV10 gave after the learned potential's quench.", "known_error": "It was 4% from the measured density (root mean square) in 45 oxide glasses and dense films.", "g_per_cm3": 6.41}, "thermal_conductivity": {"method": "Calculated by the harmonic theory of Allen and Feldman, in r²SCAN+rVV10 without spin, by our plane-wave PAW DFT code. That relaxed each cell's atoms again at its volume, to 0.003 eV/Å, and found its force constants by perturbation theory, at 500 eV and Γ. They were interpolated to 4×4×4 wavevectors, with the long-ranged forces of the Born charges. A mode's diffusivity sums its couplings to the others by the heat flux, and we gave that sum's delta function a Gaussian's standard deviation of 0.76 to 0.8 meV, which is four spacings of the lower half of the modes. The modes have Bose–Einstein statistics, and the structure is frozen at every temperature. Anharmonicity, the long free paths of sound waves, any electrons' heat and a film's interfaces are left out.", "known_error": "It usually reads low, and it failed its check on films. For about 55 bulk oxide glasses at room temperature, it gave a median 0.8 of the measured value, and 0.65 to 1.1 for eight in ten. About a quarter of those were measured as diffusivities, which we multiplied by our own heat capacities. For 19 oxide and nitride films the median was 0.8 too, but that range was 0.5 to 1.6, and it predicted the changes between one laboratory's films no better than assuming none. In–Zn and In–Ga–Zn oxides read 0.45 to 0.75, and no oxide of Hf or Zr could be checked. Other temperatures are nearly unchecked, and the cold values can be much lower still, as Si₃N₄'s was at 100 K.", "numerical_tests": "In tests on three to fourteen oxide cells each, other k-points, a higher cutoff or HSE06 moved the value at 300 K by under 2%. Twice the atoms moved Al₂O₃'s by 2%, and SiO₂'s by −1 ± 8%. VASP's force constants, with our own sum, agreed within 3% in two cells.", "cautions": ["Some of these results are doubtful; see the notes after them."], "at_300_k_w_per_m_k": 0.724, "its_standard_error_over_the_cells": 0.02, "by_cell_at_300_k_w_per_m_k": {"1": 0.759, "2": 0.675, "3": 0.768, "4": 0.722, "5": 0.683, "6": 0.74}, "thermal_diffusivity_at_300_k_mm2_per_s": 0.352, "by_temperature_w_per_m_k": {"100 K": 0.44, "150 K": 0.566, "200 K": 0.644, "250 K": 0.693, "300 K": 0.724, "400 K": 0.761, "500 K": 0.779, "600 K": 0.79}, "notes_on_the_results": {"cautions": ["In cells 4 and 5, some interpolated modes away from Γ are imaginary, and are left out."]}}, "minimum_thermal_conductivity": {"method": "Cahill and Pohl's formula, for comparison, with the speeds of sound from Voigt's averages of VASP's r²SCAN+rVV10 elastic constants. For those a learned potential proposed how the ions follow a strain.", "known_error": "For about 75 oxides and nitrides, the value at 300 K was a median 1.0 times the measured one, and 0.7 to 1.6 for eight in ten. Such cells' Young's moduli average about a fifth under the measured ones, so the speeds are probably a tenth low.", "longitudinal_and_transverse_speeds_km_per_s": [4.29, 2.14], "at_300_k_w_per_m_k": 0.67, "at_high_temperature_w_per_m_k": 0.71}, "thermodynamics": {"method": "Our harmonic sums over the same r²SCAN+rVV10 modes of our DFT code, at constant volume.", "known_error": "They weren't checked against measurements. They leave out anharmonicity, expansion, the glass transition and the configurational entropy.", "heat_capacity_j_per_g_k": {"100 K": 0.17, "150 K": 0.235, "200 K": 0.277, "250 K": 0.303, "300 K": 0.321, "400 K": 0.342, "500 K": 0.352, "600 K": 0.359}, "vibrational_entropy_at_300_k_j_per_k_and_mole_of_atoms": 27.1, "zero_point_energy_mev_per_atom": 47.8}, "vibrations": {"method": "Our sums over the same harmonic r²SCAN+rVV10 modes and Allen–Feldman diffusivities of our DFT code, with the cells pooled. A participation ratio is 1 where all atoms share a mode's energy equally.", "known_error": "They weren't checked against measurements. In four cells of various glasses, VASP's wavenumbers agreed within about 5 cm⁻¹ (root mean square). So small a cell describes the lowest band poorly, and overstates a localised mode's participation ratio.", "columns": ["per cent of the modes", "their mean diffusivity in mm²/s", "per cent of the conductivity at 300 K", "their mean participation ratio at Γ", "per cent of the infrared intensity at Γ, by the Born charges of every cell"], "by_wavenumber_per_cm": {"0 to 50": [4.0, 0.657, 8.7, 0.24, 0.4], "50 to 100": [12.8, 0.487, 20.4, 0.29, 1.9], "100 to 150": [13.7, 0.422, 18.6, 0.33, 4.5], "150 to 200": [12.0, 0.308, 11.6, 0.4, 11.7], "200 to 250": [10.6, 0.262, 8.3, 0.39, 21.9], "250 to 300": [10.9, 0.304, 9.5, 0.35, 27.0], "300 to 350": [10.2, 0.304, 8.5, 0.34, 17.1], "350 to 400": [7.4, 0.257, 4.9, 0.31, 5.8], "400 to 450": [4.2, 0.218, 2.2, 0.25, 3.1], "450 to 500": [4.5, 0.298, 2.9, 0.31, 2.2], "500 to 550": [4.8, 0.294, 2.8, 0.28, 2.0], "550 to 600": [3.1, 0.244, 1.4, 0.18, 1.2], "600 to 650": [0.8, 0.175, 0.2, 0.07, 0.6], "650 to 700": [0.5, 0.01, 0.0, 0.04, 0.2], "700 to 750": [0.3, 0.012, 0.0, 0.02, 0.4]}}, "dielectric_response": {"method": "Perturbation theory in r²SCAN+rVV10 by our DFT code, on a shifted 2×2×2 mesh, with the ions' part from the harmonic modes at Γ. One soft mode can dominate that part in a cell, so these are medians over every cell.", "known_error": "These weren't themselves checked against measurements. In 356 oxide cells both constants were a median 2% above those of a method in VASP, whose static constant erred by about 25% against measured oxides. That one was 1.6 to 1.8 times too high for five of nine films with much La or Zr, and only 0.4 to 0.6 of the four highest measured constants, those of Nb₂O₅, SrTa₂O₆, LaLuO₃ and a bismuth borate.", "electronic_dielectric_constant": 4.57, "static_dielectric_constant": 28.8, "mean_born_charges_e": {"Hf": 4.59, "La": 4.05, "N": -3.33, "O": -2.71}}, "notes_on_the_results": {"remarks": ["3 of the 6 melts showed Bragg peaks at first, and ended amorphous only when cooled again, faster."]}, "run_times": ["r²SCAN+rVV10 relaxation, perturbation theory with a field and Allen–Feldman sums in our DFT code, 6 runs (97 to 102 atoms): 743 to 1,007 s each on 16 vCPUs (AMD EPYC)."]}